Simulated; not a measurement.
{"formula": "CsUNpO6", "space_group": "Imma", "property": "magnetic ordering temperature, exchange couplings and magnons", "method": {"name": "r²SCAN+U (U = 1 eV on uranium and 1 eV on Np) fit to collinear orders' energies, with a classical Monte Carlo", "program": "The DFT code and UppASD 6.0.2", "known_error": "Our tests had too few crystals with such spins to give its error."}, "notes": ["These values belong to the calculated collinear order, which may well not be the real one, and another order would have others.", "The couplings are from the energies of collinear orders, with the relaxed crystal held. 10 runs were made, in cells of up to 36 atoms. The k-meshes have 15 to 27 points.", "The Curie–Weiss temperature is much rougher than an ordering temperature, and can have the wrong sign where couplings compete.", "With the same couplings, quantum spins S would have mean-field and Curie–Weiss temperatures (S + 1)/S times as large as these classical ones.", "With a U the couplings and magnons may still be too strong. Classical spins order too low, which can hide that in the temperature.", "The remaining notes are on the crystal's structure and ground state.", "The ground state's moments on neptunium are the spins alone, without the orbital moments that spin–orbit coupling brings. The real moments on neptunium, and their order, may be quite different, or they may vanish.", "In our tests on UO₂, CeO₂ and CeF₃, the gap in r²SCAN+U was about 1 to 3 eV too narrow (against the measured gaps in Chen and Kaltsoyannis, J. Phys. Chem. C 126, 11426, 2022; Lukens et al., Chemical Science, 2023; and Itoh et al., Journal of Luminescence, 2009).", "With spin–orbit coupling a gap in r²SCAN+U is usually too narrow, so it needn't be nearer the real one than the gap without.", "r²SCAN+U can choose the wrong magnetic order, or give one to a crystal that really has none."], "caution": "Some of these results are doubtful; see the notes after them.", "values": {"neel_temperature_K": null}, "structure": {"cell": {"a": 7.789, "b": 7.96, "c": 11.255}, "sites": [["Cs", "4e", 0, 0.25, 0.6197], ["U", "4a", 0, 0, 0], ["Np", "4c", 0.25, 0.25, 0.25], ["O", "4e", 0, 0.25, 0.3183], ["O", "4e", 0, 0.25, 0.9363], ["O", "16j", 0.1885, 0.0578, 0.1217]], "relaxed_in": "r²SCAN+U (U = 1 eV on uranium and 1 eV on Np)", "starting_structure": "a calculated one from the Alexandria database"}, "ground_state": {"method": "r²SCAN+U", "program": "dft", "energy_above_hull_meV_per_atom": 34, "magnetic_order": "antiferromagnetic"}, "notes_on_the_results": {"notes": ["Because of the f moments of Np, none of the figures below is given as a value.", "They are fitted to E = −Σ J e·e over pairs of unit vectors, so a positive J favours parallel spins. There are 3 couplings, out to 7.8 Å, which take in those of longer bonds. Of the couplings, 1 is too small to tell from none, and taken as none. The fit misses the energies by 0.20 meV per spin, where those energies span 8.4 meV per spin. So large a misfit could hide weak couplings that matter, so the results are rough. The spins are Np 2.0 μB, by the orders' net moments. Spin–orbit coupling is left out, and the functional describes the f moments of Np badly, so what follows may be far from the truth.", "The chief couplings in meV, each with the first atom's number of such neighbours and how their spins lie: Np–Np −3.91 (2 at 3.89 Å, opposed), +0.14 (4 at 6.89 Å, half opposed).", "All of one atom's couplings add up to: Np +7.83 meV. In such a sum each counts as positive where it favours this order. In the model, parallel spins lie 7.5 meV per spin above this order, with the structure held.", "Cooled in UppASD, the model ends in another collinear order, 0.28 meV per spin below this order. That gain is 6.7% of the cooled state's energy. In that state the Np–Np pairs at 6.89 Å that are opposed in this order have a mean cosine of +1.00. The gain is under twice what the fit misses its own energies by, so it doesn't show which state is really lower.", "In a classical Monte Carlo (UppASD) the cooled state orders at 11 K, against 32 K in mean field. That state isn't the collinear order that was calculated. The Curie–Weiss temperature is −28 K for these classical spins.", "The remaining notes are on the crystal's structure and ground state.", "The ground state's band edges weren't searched for again with spin–orbit coupling, so its gap with that may be too wide."]}, "run_times": {"this_property": ["r²SCAN+U single point, 8 runs (36 atoms, spin-polarised): from 21 s (15 k-points) to 2.9 min (16 k-points) on 16 vCPUs, summing to 9.9 min.", "r²SCAN+U single point, 2 runs (18 atoms, 3×3×3 k-mesh, spin-polarised): 2.4 to 2.8 min each on 4 vCPUs (Intel Xeon).", "UppASD, classical Heisenberg Monte Carlo temperature scan with the model's ground state (4 spins and 12 couplings per cell, supercells of some thousands of spins): 52 s on 16 vCPUs (AMD EPYC).", "Together these used 3.2 vCPU-hours."]}}